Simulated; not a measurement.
{"formula": "NiSnS", "space_group": "Pca2_1", "property": "Mössbauer parameters", "of": {"nucleus": "119Sn"}, "method": {"name": "r²SCAN", "program": "dft", "known_error": "In our tests its isomer shifts missed 27 measured ones by 0.12 mm/s on average, and its splittings were typically a quarter off, and too large for tin(II)."}, "notes": ["The parameters are for atoms at rest. Velocities are for the γ ray of 23.87 keV. The splitting has the sign of eQVzz, for the excited level's tabulated quadrupole moment Q of −132 mb (Stone, IAEA, INDC(NDS)-0833, 2021).", "The isomer shift is against CaSnO₃ or SnO₂, from the density at the nucleus by a straight line that is fitted to the measured shifts of 27 sites. How well it ranks similar crystals hasn't been tested.", "Spin–orbit coupling is left out, which can move the gradients at and beside Sn. In our tests it moved some heavy elements' by next to nothing, and Bi's in Bi₂Se₃ by over half."], "caution": "The crystal's structure or ground state is in some doubt; see the notes after the results.", "values": {"sites": {"Sn": {"isomer_shift_mm_per_s": 2.22, "quadrupole_splitting_mm_per_s": -1.27, "Vzz_1e21_V_per_m2": 15.0, "asymmetry": 0.33, "Vzz_axis": "towards a neighbouring S"}}}, "structure": {"cell": {"a": 5.903, "b": 5.883, "c": 5.884}, "sites": [["Ni", "4a", 0.0193, 0.219, 0], ["Sn", "4a", 0.1227, 0.6324, 0.1163], ["S", "4a", 0.1266, 0.1219, 0.366]], "relaxed_in": "r²SCAN", "starting_structure": "a calculated one from the Alexandria database"}, "ground_state": {"method": "r²SCAN", "program": "dft", "energy_above_hull_meV_per_atom": 6, "magnetic_order": "none"}, "notes_on_the_results": {"notes": ["By Löwdin's projections, Sn's valence shell holds 1.54 s and 2.39 p electrons, of which the p orbital along the axis of Vzz holds 0.64 electrons, and the two across it 0.87 each on average. These counts move charge from anions to cations, so they compare only between sites with like neighbours, and to about 0.03 electron. In our tests such counts followed large changes of a gradient, but not always those of about 10%. In a few test crystals an s electron was worth about +3.6 mm/s of shift, and a p electron −0.4.", "The remaining notes are on the crystal's structure and ground state.", "The crystal lies 6 meV per atom above another structure of this formula, one built by analogy with a form of PtSnS, in space group P2_13.", "The ground state's bands, in r²SCAN, touch or overlap only slightly, and that functional can close a real gap."]}, "run_times": {"this_property": ["r²SCAN single point with electric field gradients (12 atoms, 896 k-points): 28 s on 16 vCPUs (AMD EPYC).", "r²SCAN single point with electric field gradients (12 atoms, 432 k-points): 62 s on 4 vCPUs (AMD EPYC).", "r²SCAN single point (12 atoms, 432 k-points): 83 s on 4 vCPUs (AMD EPYC).", "Together these used 17 vCPU-minutes."]}}